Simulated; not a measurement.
{"formula": "PdCr2O6", "space_group": "Pnnm", "property": "magnetic ordering temperature, exchange couplings and magnons", "method": {"name": "r²SCAN+U (U = 1 eV on Cr) fit to collinear orders' energies, with a classical Monte Carlo", "program": "The DFT code and UppASD 6.0.2", "known_error": "On oxides and fluorides with a U it was mostly too low, and came within a quarter of the measured ordering temperature for 7 of 9 in our first test but only 1 of 11 in a second, where it gave 0.1 to 2 times the measured one, and it was far too high for a ferromagnetic iodide."}, "notes": ["The couplings are from the energies of collinear orders, with the relaxed crystal held. 24 runs were made, in cells of up to 36 atoms. The k-meshes have 48 to 108 points.", "The magnons are from linear spin-wave theory without anisotropy.", "The Curie–Weiss temperature is much rougher than an ordering temperature, and can have the wrong sign where couplings compete.", "A coupling's neighbours are the number of such pairs that an atom of its first site has, on average.", "With the same couplings, quantum spins S would have mean-field and Curie–Weiss temperatures (S + 1)/S times as large as these classical ones.", "With a U the couplings and magnons may still be too strong. Classical spins order too low, which can hide that in the temperature.", "The remaining notes are on the crystal's structure and ground state.", "r²SCAN+U can choose the wrong magnetic order, or give one to a crystal that really has none."], "caution": "Some of these results are doubtful; see the notes after them.", "values": {"neel_temperature_K": 102, "mean_field_temperature_K": 170, "curie_weiss_temperature_K": 138, "model_keeps_the_order": true, "magnon_bandwidth_meV": 86, "fastest_magnon_speed_km_per_s": 5.4, "slowest_magnon_speed_km_per_s": 1.7, "mean_spins_with_what_they_induce_μB": {"Cr": 2.0}, "chief_couplings": [{"pair": "Cr–Cr", "distance_Å": 3.05, "neighbours": 1, "spins": "opposed", "J_meV": 5.6}, {"pair": "Cr–Cr", "distance_Å": 3.54, "neighbours": 4, "spins": "parallel", "J_meV": 10.3}, {"pair": "Cr–Cr", "distance_Å": 4.5, "neighbours": 2, "spins": "parallel", "J_meV": 1.5}, {"pair": "Cr–Cr", "distance_Å": 5.05, "neighbours": 1, "spins": "opposed", "J_meV": -2.8}, {"pair": "Cr–Cr", "distance_Å": 5.09, "neighbours": 2, "spins": "parallel", "J_meV": -0.6}, {"pair": "Cr–Cr", "distance_Å": 5.28, "neighbours": 4, "spins": "opposed", "J_meV": 1.4}, {"pair": "Cr–Cr", "distance_Å": 5.28, "neighbours": 4, "spins": "opposed", "J_meV": -0.8}, {"pair": "Cr–Cr", "distance_Å": 5.93, "neighbours": 2, "spins": "opposed", "J_meV": -1.9}, {"pair": "Cr–Cr", "distance_Å": 6.76, "neighbours": 2, "spins": "opposed", "J_meV": -2.9}, {"pair": "Cr–Cr", "distance_Å": 6.79, "neighbours": 2, "spins": "parallel", "J_meV": -1.6}]}, "structure": {"cell": {"a": 4.496, "b": 5.086, "c": 8.097}, "sites": [["Pd", "2a", 0, 0, 0], ["Cr", "4f", 0, 0.5, 0.1884], ["O", "4g", 0.1988, 0.3447, 0], ["O", "8h", 0.2382, 0.8257, 0.1751]], "relaxed_in": "r²SCAN+U (U = 1 eV on Cr)", "starting_structure": "a calculated one from the Alexandria database"}, "ground_state": {"method": "r²SCAN+U", "program": "dft", "energy_above_hull_meV_per_atom": 54, "magnetic_order": "antiferromagnetic"}, "notes_on_the_results": {"notes": ["They are fitted to E = −Σ J e·e over pairs of unit vectors, so a positive J favours parallel spins. There are 13 couplings, out to 7.4 Å, which take in those of longer bonds. Of the couplings, 3 are too small to tell from none, and taken as none. The fit has no separate term for 2 bonds within that reach. The fit misses the energies by 0.67 meV per spin, where those energies span 48 meV per spin. So large a misfit could hide weak couplings that matter, so the results are rough.", "All of one atom's couplings add up to: Cr +44.1 meV. In such a sum each counts as positive where it favours this order. In the model, parallel spins lie 4.2 meV per spin above this order, with the structure held.", "In the model this order is stable against every small turn, so no spiral, canting or other order lies lower.", "The remaining notes are on the crystal's structure and ground state.", "In our tests on oxides of tetravalent or pentavalent Cr, so narrow a gap in r²SCAN with a U was typically a quarter of HSE06's. So it may be several times too narrow, though the only one that we could set against measurement was too wide."]}, "run_times": {"this_property": ["r²SCAN+U single point, 3 runs (18 atoms, 108 k-points, spin-polarised): 23 to 46 s each on 4 vCPUs (AMD EPYC), summing to 1.8 min.", "r²SCAN+U single point, 21 runs (spin-polarised): from 12 s (18 atoms, 108 k-points) to 57 s (36 atoms, 63 k-points) on 16 vCPUs (AMD EPYC), summing to 9.8 min.", "UppASD, classical Heisenberg Monte Carlo temperature scan with the model's ground state and spin waves (4 spins and 48 couplings per cell, supercells of some thousands of spins): 25 s on 16 vCPUs (AMD EPYC).", "Together these used 2.8 vCPU-hours."]}}